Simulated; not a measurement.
{"title": "Selective deposition: H₂ [hydrogen] on what RuCpEt(CO)₂ [dicarbonyl(cyclopentadienyl)(ethyl)ruthenium] leaves on amorphous Al₂O₃ with 7.2 OH per nm²", "notation": "A star marks what is bound to the surface. Cp is cyclopentadienyl, Et is ethyl and CO is carbonyl. Where an atom is called the face's, it may be the fragment's.", "series": [{"series": "Selective deposition: H₂ [hydrogen] on what RuCpEt(CO)₂ [dicarbonyl(cyclopentadienyl)(ethyl)ruthenium] leaves on each surface", "what_changes": "the surface"}, {"series": "Selective deposition: H₂ [hydrogen] on what each precursor leaves on amorphous Al₂O₃ with 7.2 OH per nm²", "what_changes": "the precursor"}, {"series": "Selective deposition: each co-reactant on what RuCpEt(CO)₂ [dicarbonyl(cyclopentadienyl)(ethyl)ruthenium] leaves on amorphous Al₂O₃ with 7.2 OH per nm²", "what_changes": "the co-reactant"}], "method": {"slab": "The slab was cut from a glass that the learned potential PET-MAD-S 1.6 quenched from the melt, and that r²SCAN+rVV10 relaxed to zero stress. Its lower part is held, and carries three split water molecules. That potential placed the water, and annealed the slab, and r²SCAN+rVV10 then chose among several forms. It carries the product of the fastest first reaction that was found, O–H* + RuCpEt(CO)₂ → O–RuEt(CO)₂* + CpH. For this record DFT relaxed all but the 52 held atoms of the slab's 122 (Al₃₆RuC₄H₁₈O₆₃), in a periodic cell of 10.36 by 10.70 Å at 90° (1.11 nm²) that is 30 Å high.", "dft": "Plane-wave PAW DFT, with a cutoff of 540 eV (around which the plane waves fade out), the Γ point alone, Gaussian smearing of 0.01 eV and a dipole correction. Each gas is one molecule in a box, at the same cutoff. Structures were converged on r²SCAN+rVV10's own forces, to 0.03 eV/Å unless a doubt says otherwise, by our optimiser, in which a learned potential only chooses the next point. Each energy is then a single point with a search for lower electronic states, magnetic ones included. The values in HSE06-D3(BJ), optB88-vdW, rev-vdW-DF2 and ωB97M-V are such single points on r²SCAN+rVV10's structures, and not those methods' own minima or saddles.", "search_for_poses": "The bound state is the lowest unreacted one that the searches for reactions met, so only places near the reacting sites were tried.", "search_for_reactions": "The sorts of reaction were chosen by rule, from the molecule's groups and the face's sites. Each was searched with the potential PET-MAD (PET-MAD-S 1.6, learned from r²SCAN without spin), with D3(BJ) added, from many docked starts at a few sites of each kind, by climbing from half-made bonds and by driving them. A second search with a learned potential proposed further paths. DFT followed the likeliest paths of the likeliest sorts, going by their tops and by how firmly their products are held. A product is its own path's, and a lower one may lie at another site. A saddle has a negative curvature in DFT, and was followed down on both sides. No barrier was searched for between the gas, the bound state and a path's own start. A lower path, or another reaction altogether, may exist.", "warnings": "The optimiser's points go through the program's interface for dynamics, which can warn of a trajectory's energy whenever the search jumps to an unrelated structure. A real change of electronic state at a given structure shows against its single point, and is then listed as a doubt.", "states": "All of these are r²SCAN+rVV10's, unless a key names another method. An atom's number is its place in the cell, and a bonded neighbour is any atom within about 1.3 times the sum of the covalent radii, which at a saddle can be a mere contact. Energies count from the surface before the step, with any arriving gas far away. An imaginary wavenumber is from DFT's curvature along a direction that the optimiser's model gave, so its size is a lower limit. A slab's gap and edges are those of the whole thin slab at its k-points, surface states and underside included, so they aren't the material's own. Where a molecule has no bound empty level, its LUMO is a state of its box. The dipole is the whole cell's, and is positive where its positive end is on top. Lists of vibrations hold the other atoms still, and so can give a smaller imaginary one. Positions are those of the molecule and the atoms that hold it, with the vacuum along +z."}, "known_errors": ["This method's transition states missed our check against measurements: r²SCAN+rVV10 put 18 of 19, mostly of small molecules on silicon and metals, lower against the gas than experiments do, and was off by 0.38 eV on average (76% of their mean size, or 3.7 decades in a rate at 250 °C), and rev-vdW-DF2 by 0.30 eV (59%). A second check judged r²SCAN+rVV10's mean errors by pass marks that we fixed beforehand. Its measurements are mostly of small molecules, and its desorptions mostly of weakly bound ones, near 200 K. The 55 free-energy barriers to desorption from metals were 22% off, mostly too high, which passes, but is no better than guessing one value for all (rev-vdW-DF2 was 30% off, mostly too low, and misses). Without Au and Ag r²SCAN+rVV10's error is 32%, which would miss. The 31 on bare oxides and graphite were 18% off, which passes (rev-vdW-DF2 was 29% off, and misses). The 20 prefactors of desorption were 1.5 decades off, mostly too high, which only just passes, but is no better than guessing one value for all. The 16 free-energy barriers to a first reaction on metals were 26% off, mostly too low, which misses (rev-vdW-DF2 was 26% off, mostly too low, and misses). The 14 free-energy barriers to a layer's decomposition on metals were 51% off, mostly too high, which misses, and is no better than guessing one value for all (rev-vdW-DF2 was 50% off, and misses). The worst was four times too high, in a perfect layer that left its fragments no free site, and 3 more layers gave no value. The 10 chances that a precursor reacts at a collision were 4.2 decades off, too high in 8, which misses, and is no better than guessing one value for all (rev-vdW-DF2 was 4.0 decades off, too high in 8, and misses). About half of those references are our estimates from the dose that saturates a face, whereas the calculation is for its best site. The 12 chances that H₂ or CH₄ reacts at a collision with a metal were 1.6 decades off, too high in 12, which passes (rev-vdW-DF2 was 1.0 decades off, too high in 10, and passes). The 43 full layers' densities were 27% off, which misses. On metals the outcome was right for 42 of 43 molecules that react on heating, and 18 of 27 that leave whole, which misses. Another 5 of its slowest cases hadn't ended. No rate was checked for a precursor of Mo, Ru or Hf, on a native oxide, or for any precursor on a layer.", "In r²SCAN+rVV10, 39 bound states moved by 0.02 eV on average (1% of the binding), and by 0.2 eV at most. The tops of 34 fastest reactions moved by 0.11 eV (11% of the barrier): four were lower by 0.1 to 0.5 eV, and three were higher, the worst by 0.8 and 1.2 eV. Once a slower reaction's top fell by 0.5 eV, which made it the fastest. Both searches share their potentials and their rules for sites, so they can miss the same path.", "Outside the rates, energies are electronic ones, extrapolated to no smearing, with no zero-point, thermal or entropy terms and no spin–orbit coupling. They hold for this slab and coverage, and the slab's size wasn't varied for this case.", "The face is one ideal slab, without steps, defects or impurities other than any that its description names, and it carries one such molecule in each cell.", "These are calculated steps on ideal slabs, and no forecast of whether or where a film grows, even where the methods agree. A rule that we built on such steps called 22 of 50 published cases of selective deposition rightly (44%), where always saying “no selectivity” gets 25.", "The Al₂O₃ slab isn't in its lowest form. The values here count from the slab as it was prepared, unless they say otherwise."], "doubts": ["This is one patch of 1.1 nm² of one glass, whose sites differ from each other and from other patches'.", "The fragment is taken as given. By r²SCAN+rVV10 at 250 °C and 10 Pa it forms at 10^-4.3 s⁻¹ for each site. That first reaction has doubts of its own.", "Some of these results are doubtful; see the notes after them."], "binding": {"value": {"quantity": "adsorption energy, which is negative where it binds. With its sign turned it's the barrier to desorption, if none lies in the way of adsorption", "eV": {"r²SCAN+rVV10": -0.05, "HSE06-D3(BJ)": -0.07, "optB88-vdW": -0.08, "rev-vdW-DF2": -0.06, "ωB97M-V": -0.07}, "agreement": "The slab's 5 methods with dispersion agree on the sign, and span 0.03 eV, about a value near zero."}, "held_by": "no bond or hydrogen bond, going by distances", "shortest_distances_Å": {"its H to the face's H": 2.35}, "states": {"the surface alone": {"bonded_neighbours_Å": {"O106": "H107 0.96, Al75 1.72", "H117": "C113 1.09"}, "bader_charges_e": {"O106": -1.42, "H117": 0.04}, "gap_eV": {"r²SCAN+rVV10": 3.37, "HSE06-D3(BJ)": 4.48}, "band_edges_from_the_vacuum_eV": {"r²SCAN+rVV10": {"highest_filled": -6.33, "lowest_empty": -2.96}, "HSE06-D3(BJ)": {"highest_filled": -7.02, "lowest_empty": -2.54}}, "dipole_e_Å": -0.18}, "the free molecule": {"bonded_neighbours_Å": {"H123": "H124 0.74", "H124": "H123 0.74"}, "bader_charges_e": {"H123": 0.0, "H124": 0.0}, "homo_lumo_gap_eV": {"r²SCAN+rVV10": 10.91, "HSE06-D3(BJ)": 11.49}}, "the bound molecule": {"bonded_neighbours_Å": {"O106": "H107 0.96, Al75 1.73", "H117": "C113 1.09", "H123": "H124 0.74", "H124": "H123 0.74"}, "bader_charges_e": {"O106": -1.42, "H117": 0.04, "H123": -0.01, "H124": 0.01, "sum over the atoms from the gas": 0.0}, "gap_eV": {"r²SCAN+rVV10": 3.32, "HSE06-D3(BJ)": 4.42}, "dipole_e_Å": -0.22}}, "vibrations": {"method": "r²SCAN+rVV10, harmonic, with imaginary wavenumbers written as negative", "moving_atoms": "H2", "zero_point_energy_less_the_reactants_eV": 0.05, "wavenumbers_per_cm": [4387, 289, 200, 164, 86, 74]}, "positions_Å": "Al75 -1.29 13.22 15.83; O106 -0.35 13.29 17.28; H107 -0.10 14.16 17.59; C113 1.87 11.03 17.21; H117 1.93 12.12 17.23; H123 2.36 13.63 19.55; H124 1.75 13.41 19.18"}, "notes_on_the_binding": ["HSE06-D3(BJ)'s values are less sure, since the program warned of the surface alone and the bound molecule (dispersion reference change)."], "reactions": [{"sort": "transfer of its hydrogen to the fragment's Et", "equation": "RuEt(CO)₂* + H₂ → RuH(CO)₂* + C₂H₆", "reacting_bonds": {"where_the_path's_search_began": "at the grafted Ru, with the molecule's hydrogen going straight to the Et", "bonds_to_form": ["H124–C113", "Ru111–H123"], "bonds_to_break": ["H123–H124", "Ru111–C113"]}, "outcome": "One saddle was found on the path.", "values": [{"quantity": "barrier, from the bound molecule to the highest saddle", "eV": {"r²SCAN+rVV10": 0.55, "HSE06-D3(BJ)": 0.5, "optB88-vdW": 0.72, "rev-vdW-DF2": 0.65, "ωB97M-V": 0.44}, "agreement": "The slab's 5 methods with dispersion span 0.28 eV, or 51% of r²SCAN+rVV10's value."}, {"quantity": "energy of the highest saddle, from the reactants apart", "eV": {"r²SCAN+rVV10": 0.49, "HSE06-D3(BJ)": 0.42, "optB88-vdW": 0.63, "rev-vdW-DF2": 0.59, "ωB97M-V": 0.37}, "agreement": "The slab's 5 methods with dispersion agree on the sign, and span 0.26 eV, or 53% of r²SCAN+rVV10's value."}, {"quantity": "reaction energy with all the products on the surface, from the reactants apart", "eV": {"r²SCAN+rVV10": -0.61, "HSE06-D3(BJ)": -0.7, "optB88-vdW": -0.46, "rev-vdW-DF2": -0.44, "ωB97M-V": -0.76}, "agreement": "The slab's 5 methods with dispersion agree on the sign, and span 0.32 eV, or 52% of r²SCAN+rVV10's value."}, {"quantity": "reaction energy with the by-product in the gas, from the reactants apart", "eV": {"r²SCAN+rVV10": -0.52, "HSE06-D3(BJ)": -0.66, "optB88-vdW": -0.4, "rev-vdW-DF2": -0.51, "ωB97M-V": -0.69}, "agreement": "The slab's 5 methods with dispersion agree on the sign, and span 0.29 eV, or 56% of r²SCAN+rVV10's value."}, {"quantity": "desorption energy of the by-product, which includes the surface's relaxation afterwards, with no barrier searched for", "eV": {"r²SCAN+rVV10": 0.1, "HSE06-D3(BJ)": 0.04, "optB88-vdW": 0.06, "rev-vdW-DF2": -0.07, "ωB97M-V": 0.07}, "agreement": "The slab's 5 methods with dispersion disagree on the sign, and span 0.17 eV, about a value near zero."}], "notes": ["HSE06-D3(BJ)'s values are less sure, since the program warned of the surface before the step, the adsorbed complex and the surface after the step (dispersion reference change)."], "states": [{"state": "the path's start", "is": "a minimum", "energy_eV": 0.34, "lengths_Å": {"H124–C113": 2.28, "Ru111–H123": 1.69, "H123–H124": 0.9, "Ru111–C113": 2.15}, "other_bonds_since_the_reactants": "Ru111–H124 formed"}, {"state": "the saddle", "is": "a saddle", "energy_eV": 0.49, "lengths_Å": {"H124–C113": 1.72, "Ru111–H123": 1.63, "H123–H124": 1.11, "Ru111–C113": 2.23}, "angles_deg": {"H123–H124–C113": 155, "Ru111–C113–H124": 46, "H124–H123–Ru111": 68, "C113–Ru111–H123": 90}, "imaginary_wavenumber_per_cm": 796, "bonded_neighbours_Å": {"Ru111": "H124 1.60, H123 1.63, C121 1.83, C119 1.96, C113 2.23, O109 2.09, O85 2.17", "C113": "H117 1.09, H118 1.09, C112 1.52, Ru111 2.23", "H123": "Ru111 1.63", "H124": "Ru111 1.60"}, "bader_charges_e": {"Ru111": 1.05, "C113": -0.18, "H123": -0.08, "H124": 0.11}, "gap_eV": {"r²SCAN+rVV10": 3.83, "HSE06-D3(BJ)": 4.84}, "dipole_e_Å": 0.03}, {"state": "the path's end", "is": "a minimum", "energy_eV": -0.61, "lengths_Å": {"H124–C113": 1.12, "Ru111–H123": 1.58, "H123–H124": 2.34, "Ru111–C113": 2.79}, "bonded_neighbours_Å": {"Ru111": "H123 1.58, H124 1.99, C119 1.81, C121 1.83, O109 2.06, O85 2.23", "C113": "H118 1.09, H117 1.09, H124 1.12, C112 1.52", "H123": "Ru111 1.58", "H124": "C113 1.12, Ru111 1.99"}, "bader_charges_e": {"Ru111": 1.02, "C113": 0.01, "H123": -0.12, "H124": -0.09}, "gap_eV": {"r²SCAN+rVV10": 3.84, "HSE06-D3(BJ)": 5.1}, "dipole_e_Å": -0.06, "other_bonds_since_the_reactants": "Ru111–H124 formed"}, {"state": "the surface after the step", "is": "a minimum", "lengths_Å": {"Ru111–H123": 1.55}, "bonded_neighbours_Å": {"Ru111": "H123 1.55, C121 1.84, C119 1.84, O109 2.04, O85 2.10", "H123": "Ru111 1.55"}, "bader_charges_e": {"Ru111": 0.99, "H123": -0.03}, "gap_eV": {"r²SCAN+rVV10": 3.63, "HSE06-D3(BJ)": 4.78}, "band_edges_from_the_vacuum_eV": {"r²SCAN+rVV10": {"highest_filled": -6.7, "lowest_empty": -3.07}, "HSE06-D3(BJ)": {"highest_filled": -7.38, "lowest_empty": -2.6}}, "dipole_e_Å": -0.19}, {"state": "the leaving gas", "is": "a molecule of C₂H₆", "lengths_Å": {"H124–C113": 1.09}, "bonded_neighbours_Å": {"C113": "H124 1.09, H117 1.09, H118 1.09, C112 1.52", "H124": "C113 1.09"}, "bader_charges_e": {"C113": 0.06, "H124": -0.02}, "homo_lumo_gap_eV": {"r²SCAN+rVV10": 8.38, "HSE06-D3(BJ)": 8.8}}], "vibrations_at_its_top": {"method": "r²SCAN+rVV10, harmonic, with imaginary wavenumbers written as negative", "moving_atoms": "C2H7Ru", "zero_point_energy_less_the_reactants_eV": 0.12, "wavenumbers_per_cm": [3113, 3080, 3057, 3026, 2993, 2256, 2074, 1501, 1485, 1458, 1383, 1250, 1185, 1020, 984, 954, 777, 731, 679, 610, 476, 354, 334, 275, 253, 209, 169, 117, 99, -794]}, "positions_Å": {"the saddle": "O85 3.77 9.83 15.16; O109 2.79 8.22 16.86; Ru111 3.90 9.93 17.33; C112 0.81 10.51 18.29; C113 1.92 10.93 17.32; H114 -0.10 11.06 18.03; H115 1.04 10.79 19.32; H116 0.64 9.43 18.26; H117 2.05 12.01 17.35; H118 1.66 10.64 16.30; C119 5.46 8.75 17.52; C121 4.75 11.52 17.66; H123 3.80 9.71 18.94; H124 2.95 10.31 18.55", "the surface after the step": "O85 3.69 9.94 15.06; O109 3.01 8.40 16.78; Ru111 3.49 10.36 17.12; C119 3.23 10.39 18.94; C121 4.27 12.01 17.30; H123 2.18 11.19 17.03"}}], "rates": {"about": "Rates are by transition-state theory, from each named method's energies on r²SCAN+rVV10's structures, with a value for each temperature. The spread is the range of the methods' logarithms. rev-vdW-DF2 and optB88-vdW are close kin, so their agreement shows little. Gases are ideal, with their translation, rigid rotation, symmetry number and spin. Calculated vibrations are r²SCAN+rVV10's harmonic ones, of the whole molecule and of the surface's light atoms that it engages. A small imaginary one counts as real, and any under 50 cm⁻¹ is raised to that. Every site is taken to cover 0.2 nm², to match the calculated one, to ignore its neighbours and to trap each molecule that strikes it while it's empty. Desorption follows from that by detailed balance. “At once” marks a constant over kT/h, about 10¹³ s⁻¹, where this theory fails and no spread is given. A reaction's rate is how fast an unreacted site is converted for good, if that were its only reaction. A product can fall back until its by-product leaves, or until a further step uses it up, which is assumed to take a second. Only the time that a site spends unreacted is counted, so a rate can exceed that step's. The rate includes the wait for a molecule, so it can't exceed the collisions, and methods that all reach that limit may still differ on the barrier. Tunnelling, other conformers and a weakly bound molecule's free gliding are left out, so the spread isn't the whole error. These are single steps on an ideal face, and not rates of growth.", "celsius": [150, 250, 350, 450], "gas_pressure_Pa": 10, "log10_collisions_with_a_site_per_second": [5.3, 5.2, 5.2, 5.1], "the_whole_molecule": {"vibrations": "calculated", "entropy_of_adsorption_J_per_mol_K_at_250_C_and_1_bar": -66, "desorption": {"log10_prefactor_per_second_at_250_C": 12.4, "log10_rate_constant_per_second": {"r²SCAN+rVV10": [12.9, 12.8, 12.7, 12.7], "rev-vdW-DF2": [12.8, 12.7, 12.7, 12.6], "optB88-vdW": [12.5, 12.5, 12.5, 12.5], "HSE06-D3(BJ)": [12.6, 12.6, 12.6, 12.5], "ωB97M-V": [12.7, 12.7, 12.6, 12.6], "spread": [0.4, 0.3, 0.2, 0.2]}}, "log10_share_of_sites_taken_if_it_did_not_react": {"r²SCAN+rVV10": [-7.6, -7.6, -7.6, -7.5], "rev-vdW-DF2": [-7.5, -7.5, -7.5, -7.5], "optB88-vdW": [-7.3, -7.3, -7.3, -7.3], "HSE06-D3(BJ)": [-7.4, -7.4, -7.4, -7.4], "ωB97M-V": [-7.5, -7.5, -7.5, -7.4], "spread": [0.3, 0.3, 0.3, 0.2]}}, "reactions": [{"equation": "RuEt(CO)₂* + H₂ → RuH(CO)₂* + C₂H₆", "vibrations": "calculated", "over_its_transition_state_from_the_bound_molecule": {"log10_prefactor_per_second_at_250_C": 9.8, "arrhenius_activation_energy_eV_at_250_C": {"r²SCAN+rVV10": 0.53, "rev-vdW-DF2": 0.64, "optB88-vdW": 0.7, "HSE06-D3(BJ)": 0.48, "ωB97M-V": 0.43}, "log10_rate_constant_per_second": {"r²SCAN+rVV10": [3.5, 4.7, 5.5, 6.1], "rev-vdW-DF2": [2.2, 3.7, 4.7, 5.4], "optB88-vdW": [1.5, 3.1, 4.2, 4.9], "HSE06-D3(BJ)": [4.1, 5.2, 5.9, 6.5], "ωB97M-V": [4.7, 5.7, 6.4, 6.8], "spread": [3.2, 2.6, 2.2, 1.9]}}, "log10_reverse_rate_constant_per_second": {"r²SCAN+rVV10": [0.4, 2.7, 4.2, 5.3], "rev-vdW-DF2": [1.2, 3.3, 4.8, 5.8], "optB88-vdW": [0.5, 2.8, 4.3, 5.4], "HSE06-D3(BJ)": [0.2, 2.5, 4.1, 5.2], "ωB97M-V": [0.1, 2.4, 4.0, 5.2], "spread": [1.1, 0.9, 0.8, 0.6]}, "desorption_of_its_by_product": "at once", "log10_chance_that_a_colliding_molecule_reacts_before_it_leaves": {"r²SCAN+rVV10": [-9.4, -8.1, -7.2, -6.5], "rev-vdW-DF2": [-10.6, -9.0, -8.0, -7.2], "optB88-vdW": [-11.1, -9.5, -8.4, -7.5], "HSE06-D3(BJ)": [-8.6, -7.4, -6.6, -6.1], "ωB97M-V": [-8.0, -7.0, -6.3, -5.7], "spread": [3.1, 2.5, 2.1, 1.8]}, "log10_rate_per_site_per_second": {"r²SCAN+rVV10": [-4.1, -2.9, -2.0, -1.4], "rev-vdW-DF2": [-5.3, -3.8, -2.8, -2.1], "optB88-vdW": [-5.8, -4.2, -3.2, -2.4], "HSE06-D3(BJ)": [-3.3, -2.2, -1.5, -0.9], "ωB97M-V": [-2.7, -1.8, -1.1, -0.6], "spread": [3.1, 2.4, 2.1, 1.8]}}]}, "notes_on_the_results": {"doubts": ["D3's coefficients for Ru switch near these structures, by a step of about 0.11 eV for each such atom, so HSE06-D3(BJ)'s values are less sure."]}, "run_times": ["r²SCAN+rVV10 relaxation, with the learned potential PET-MAD choosing the steps, 5 runs (116 to 124 atoms): 53 to 288 s each on 16 vCPUs (AMD EPYC, Intel Xeon).", "r²SCAN+rVV10 single point, with a search for lower electronic states, 8 runs (116 to 124 atoms): 71 to 430 s each on 16 vCPUs (AMD EPYC, Intel Xeon).", "r²SCAN+rVV10 relaxation of a molecule in the DFT code, with the learned potential PET-MAD choosing the steps, 2 runs (2 to 8 atoms): 13 to 47 s each on 8 vCPUs (AMD EPYC).", "r²SCAN+rVV10 single point of a molecule in the DFT code, with a search for lower electronic states, 2 runs (2 to 8 atoms): 18 to 22 s each on 8 vCPUs (AMD EPYC).", "search for the step's paths with the learned potential PET-MAD and D3(BJ) (124 atoms): 3,995 s on 16 vCPUs (Intel Xeon).", "first guesses at the step's saddles with the learned potential PET-MAD and D3(BJ) (124 atoms): 685 s on 16 vCPUs (AMD EPYC).", "searches for saddles and their ends with a learned potential, and not DFT, 3 runs (124 atoms): 18 to 483 s each on one shared H100.", "turning groups about their bonds, with no energies: 3 s on 4 vCPUs (Intel Xeon).", "checks of the proposed structures with the learned potential PET-MAD and D3(BJ) (124 atoms): 494 s on 8 vCPUs (Intel Xeon).", "r²SCAN+rVV10 search for saddles and their ends in the DFT code, with the learned potential PET-MAD choosing the steps (124 atoms): 963 s on 32 vCPUs (AMD EPYC).", "anneals by molecular dynamics, and relaxations with a learned potential, and not DFT (116 atoms): 69 s on one shared H100.", "rev-vdW-DF2 single point of a molecule in the DFT code, with a search for lower electronic states, 2 runs (2 to 8 atoms): 10 to 19 s each on 8 vCPUs (AMD EPYC).", "optB88-vdW single point of a molecule in the DFT code, with a search for lower electronic states, 2 runs (2 to 8 atoms): 10 to 19 s each on 8 vCPUs (AMD EPYC).", "HSE06-D3(BJ) single point of a molecule in the DFT code, with a search for lower electronic states, 2 runs (2 to 8 atoms): 9 to 21 s each on 8 vCPUs (AMD EPYC).", "ωB97M-V single point of a molecule in the DFT code, with a search for lower electronic states, 2 runs (2 to 8 atoms): 25 to 50 s each on 8 vCPUs (AMD EPYC).", "rev-vdW-DF2 single point, with a search for lower electronic states (122 atoms): 98 s on 16 vCPUs (AMD EPYC).", "optB88-vdW single point, with a search for lower electronic states (122 atoms): 274 s on 16 vCPUs (Intel Xeon).", "HSE06-D3(BJ) single point, with a search for lower electronic states (122 atoms): 333 s on 16 vCPUs (Intel Xeon).", "ωB97M-V single point, with a search for lower electronic states (122 atoms): 1,169 s on 16 vCPUs (AMD EPYC).", "rev-vdW-DF2 single points on 4 structures in the DFT code, with a search for lower electronic states (124 atoms): 383 s on 16 vCPUs (Intel Xeon).", "optB88-vdW single points on 4 structures in the DFT code, with a search for lower electronic states (124 atoms): 157 s on 16 vCPUs (AMD EPYC).", "HSE06-D3(BJ) single points on 4 structures in the DFT code, with a search for lower electronic states (124 atoms): 1,680 s on 16 vCPUs (Intel Xeon).", "ωB97M-V single points on 4 structures in the DFT code, with a search for lower electronic states (124 atoms): 6,602 s on 16 vCPUs (Intel Xeon).", "r²SCAN+rVV10 force constants by finite differences in the DFT code, 6 runs (116 to 124 atoms): 210 to 1,494 s each on 16 vCPUs (AMD EPYC, Intel Xeon).", "r²SCAN+rVV10 force constants by finite differences in the DFT code, 2 runs (2 to 8 atoms): 25 to 222 s each on 8 vCPUs (AMD EPYC, Intel Xeon)."]}